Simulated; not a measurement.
{"formula": "Ti2SnC", "space_group": "P6_3/mmc", "property": "the elastic constants, and the bulk, shear and Young's moduli", "method": {"name": "small strains, starting from the crystal as relaxed in MS2", "program": "VASP 6.6.1", "run_in": "MS2", "as_run": ["VASP strained the relaxed crystal, in MS2."], "in_general": "The cell is strained slightly along each independent direction, its atoms are relaxed, and the elastic constants are read from the stresses, in the ground state's own method and magnetic order. The moduli are Hill's means for a dense polycrystal at 0 K. They say how a perfect crystal gives at first, and nothing of when it yields or breaks. Our DFT code, VASP or ABINIT gives the forces and stresses, and our own scripts fit the constants to them. Outside our DFT code they also relax the atoms, and they correct VASP's stress for its cutoff."}, "notes": ["VASP strained the relaxed crystal, in MS2."], "values": {"bulk_modulus_in_GPa": 149, "shear_modulus_in_GPa": 100, "Young's_modulus_in_GPa": 245}, "structure": {"cell": {"a": 3.162, "c": 13.732}, "sites": [["Ti", "4f", "1/3", "2/3", 0.5808], ["Sn", "2c", "1/3", "2/3", 0.25], ["C", "2a", 0, 0, 0]], "relaxed_in": "MS2", "starting_structure": "a calculated one from the Materials Project"}, "notes_on_the_results": {"notes": ["Elastic constants in GPa (atoms relaxed under strains of about 2%, x along a and y in the plane of a and b): C₁₁ = 281, C₁₂ = 86.4, C₁₃ = 80.7, C₃₃ = 281, C₄₄ = 103.", "A polycrystal, by Hill's mean: bulk modulus 149 GPa, shear modulus 100 GPa, Young's modulus 245 GPa, Poisson's ratio 0.23."]}, "run_times": {"this_calculation": ["The learned potential PET-OMat, finite-difference Hessian to precondition DFT's relaxation, 4 runs (8 atoms): 12 to 14 s each on 4 vCPUs (AMD EPYC), summing to 52 s.", "VASP, MS2 relaxation in a fixed cell for the elastic constants, 2 runs (8 atoms, 2,205 k-points, 3 steps): 22 to 30 min each on 16 vCPUs (AMD EPYC).", "VASP, MS2 relaxation in a fixed cell for the elastic constants, 2 runs (8 atoms, 2,205 k-points, 3 steps): 65 to 71 min each on 32 vCPUs.", "Together these used 87 vCPU-hours."]}}